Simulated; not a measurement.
{"formula": "C18H11BrCl2N2O", "space_group": "P-1", "property": "Bader charges", "method": {"name": "r²SCAN+rVV10, with Bader's analysis of the density", "program": "our DFT code", "known_error": "In our tests on over 100 crystals, our DFT code's and VASP's mean charges of an element differed by 0.01 e in the median, and by about 0.3 e at most, in perchlorates, where our DFT code's match a calculation with all the electrons."}, "notes": ["Sites are numbered by element in the order of the structure's list, and are given only where an element's atoms differ by 0.05 e or more.", "A Bader charge is not an oxidation state: in a salt it's usually smaller, and in an alloy it also counts how the atoms share the space.", "Our own script averages the atoms' charges, and gives any maximum of the density on a bond between two like atoms of a non-metal or metalloid to those atoms.", "The remaining notes are on the crystal's structure and ground state.", "In a crystal of molecules, the gap in r²SCAN+rVV10 was typically 35 to 45% narrower than by G₀W₀ in our tests."], "structure": {"cell": {"a": 8.703, "b": 9.362, "c": 11.552, "alpha": 102.9, "beta": 102.32, "gamma": 112.99}, "sites": [["C", "2i", 0.0231, 0.2208, 0.3389], ["C", "2i", 0.0473, 0.1982, 0.2212], ["C", "2i", 0.1057, 0.1669, 0.4251], ["C", "2i", 0.0922, 0.7119, 0.6302], ["C", "2i", 0.1227, 0.5322, 0.7648], ["C", "2i", 0.1495, 0.1233, 0.1903], ["C", "2i", 0.1615, 0.618, 0.6724], ["C", "2i", 0.2071, 0.0908, 0.395], ["C", "2i", 0.2271, 0.0693, 0.2774], ["C", "2i", 0.2625, 0.5261, 0.9787], ["C", "2i", 0.2652, 0.689, 0.5185], ["C", "2i", 0.2711, 0.6051, 0.8892], ["C", "2i", 0.278, 0.6054, 0.6028], ["C", "2i", 0.3948, 0.539, 0.6224], ["C", "2i", 0.3981, 0.5879, 0.0927], ["C", "2i", 0.423, 0.7528, 0.9197], ["C", "2i", 0.4387, 0.1811, 0.9673], ["C", "2i", 0.4527, 0.2651, 0.8821], ["H", "2i", 0.0183, 0.7657, 0.849], ["H", "2i", 0.0012, 0.5259, 0.7812], ["H", "2i", 0.0891, 0.1839, 0.5166], ["H", "2i", 0.0936, 0.4033, 0.7223], ["H", "2i", 0.1666, 0.1062, 0.0988], ["H", "2i", 0.2698, 0.05, 0.4629], ["H", "2i", 0.312, 0.7789, 0.3785], ["H", "2i", 0.3221, 0.0653, 0.9447], ["H", "2i", 0.3886, 0.5232, 0.1599], ["H", "2i", 0.4064, 0.6498, 0.4058], ["H", "2i", 0.4332, 0.8178, 0.8528], ["O", "2i", 0.1546, 0.7529, 0.5337], ["N", "2i", 0.3413, 0.7152, 0.432], ["N", "2i", 0.4957, 0.4873, 0.6405], ["Br", "2i", 0.3597, 0.9582, 0.2328], ["Cl", "2i", 0.0745, 0.3435, 0.9475], ["Cl", "2i", 0.281, 0.1817, 0.7401]], "relaxed_in": "r²SCAN+rVV10", "starting_structure": "a measured one from the Crystallography Open Database"}, "values": {"mean_charges_e": {"C": 0.15, "H": 0.15, "O": -1.16, "N": -1.33, "Br": -0.1, "Cl": -0.25}, "charges_of_unlike_sites_e": {"C1": 0.04, "C2": -0.02, "C3": -0.01, "C4": 0.36, "C5": 0.04, "C6": 0.02, "C7": 0.05, "C8": 0.02, "C9": -0.12, "C10": 0.05, "C11": 1.2, "C12": 0.02, "C13": 0.16, "C14": 0.91, "C15": 0.05, "C16": -0.03, "C17": 0.01, "C18": 0.04, "H1": 0.06, "H2": 0.05, "H3": 0.07, "H4": 0.06, "H5": 0.07, "H6": 0.08, "H7": 0.46, "H8": 0.07, "H9": 0.13, "H10": 0.53, "H11": 0.08}, "mean_basin_volumes_Å3": {"C": 10.1, "H": 6.0, "O": 14.3, "N": 19.5, "Br": 34.8, "Cl": 29.9}}, "ground_state": {"method": "r²SCAN+rVV10", "program": "our DFT code", "energy_above_hull_meV_per_atom": 329, "magnetic_order": "none"}, "notes_on_the_results": {"notes": ["The remaining notes are on the crystal's structure and ground state.", "Its volume ends 5% smaller than in the measured structure from which it began. The calculation leaves out thermal and zero-point expansion."]}, "run_times": {"this_property": ["Our DFT code, r²SCAN+rVV10 single point with Bader charges (70 atoms, 60 k-points): 44 s on 16 vCPUs (AMD EPYC)."]}}